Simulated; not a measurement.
{"formula": "ZrSnF6", "space_group": "Fm-3m", "property": "orbital make-up of the electronic states", "method": {"name": "r²SCAN, with Löwdin's projections of the states", "program": "our DFT code", "known_error": "In our tests on 61 crystals, our DFT code and VASP agreed within 0.05 eV on a centre and 1 point on a share nine times in ten, but another choice of orbitals often changes a share by 10 to 60% of itself, and typically moves a centre by 0.1 eV, or by 0.3 for an early metal's d and 0.7 for a metal's p."}, "notes": ["Our DFT code projects the states on free atoms' orbitals, made orthogonal by Löwdin's method, and our own script averages over energy, so counts and shares are approximate.", "A shell's centre is the mean energy of the middle 80% of its filled states, over all its element's atoms, and its marks are the means around their 10% and 90% points. Its count includes its share of the bonds, so a formally empty shell has one too.", "What a shell has below the lowest energy that is counted, as in the 2s bands of N, O and F, is left out, so its count can be short.", "Energies are from the valence-band top, and states are counted down to −12 eV, or −17 for Sn 5s. A shell may have gaps between its marks, so its centre is a mean and needn't be a level. Weight in a distant band can pull a mark far out, and the centre too.", "The shares of the highest filled and the lowest empty state are means over any states that are degenerate with them. Those within 0.3 eV can differ, since a flatter band nearby can outweigh that state.", "The rest of the states lies in shells that aren't named, such as most elements' outer s, or in no orbital, as between the atoms. Most metals' empty p shells aren't projected on, so their neighbours' counts and shares take in part of that weight.", "These states are calculated without spin–orbit coupling, which would split Sn 5p.", "The remaining notes are on the crystal's structure and ground state.", "The gap of a halide in r²SCAN is typically 25 to 35% too narrow, by our tests."], "caution": "The crystal's structure or ground state is in some doubt; see the notes after the results.", "values": {"filled_shells": {"Zr 4d": {"electrons_per_atom": 1.5, "centre_eV": -4.8, "lower_mark_eV": -5.9, "upper_mark_eV": -3.6}, "Sn 5s": {"electrons_per_atom": 1.9, "centre_eV": -2.78, "lower_mark_eV": -6.9, "upper_mark_eV": -0.2}, "Sn 5p": {"electrons_per_atom": 0.6, "centre_eV": -4.92, "lower_mark_eV": -5.8, "upper_mark_eV": -3.8}, "F 2p": {"electrons_per_atom": 5.6, "centre_eV": -3.89, "lower_mark_eV": -5.4, "upper_mark_eV": -3.0}}, "shares_within_0.3_eV_of_the_valence_band_top_percent": {"Sn 5s": 55, "F 2p": 38, "Zr 4d": 2, "the rest": 5}, "shares_within_0.3_eV_of_the_conduction_band_bottom_percent": {"Zr 4d": 67, "Sn 5p": 16, "F 2p": 11, "the rest": 6}, "shares_of_the_highest_filled_state_percent": {"Sn 5s": 55, "F 2p": 42, "the rest": 3}, "shares_of_the_lowest_empty_state_percent": {"Zr 4d": 50, "Sn 5p": 35, "F 2p": 5, "the rest": 10}}, "structure": {"cell": {"a": 8.829}, "sites": [["Zr", "4a", 0, 0, 0], ["Sn", "4b", 0.5, 0.5, 0.5], ["F", "24e", 0.2285, 0, 0]], "relaxed_in": "r²SCAN", "starting_structure": "a calculated one from the Open Quantum Materials Database"}, "ground_state": {"method": "r²SCAN", "program": "our DFT code", "energy_above_hull_meV_per_atom": 82, "magnetic_order": "none"}, "notes_on_the_results": {"notes": ["The remaining notes are on the crystal's structure and ground state.", "The crystal lies 82 meV per atom above another structure of this formula, a measured one (COD 1567866) in space group P2/c."]}, "run_times": {"this_property": ["Our DFT code, r²SCAN single point with density of states (8 atoms, 5×5×5 k-mesh, 11×11×11 k-mesh for the density of states): 15 s on 4 vCPUs (AMD EPYC)."]}}